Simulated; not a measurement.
{"formula": "Ru7IrO16", "space_group": "Immm", "property": "lattice thermal conductivity", "of": {"temperature_K": 600}, "method": {"name": "the phonons' Boltzmann equation with three-phonon, four-phonon and isotope scattering but none by electrons or spins, and wave-like tunnelling between branches, on forces from r²SCAN", "program": "The DFT code, phono3py 4.13 and FourPhonon 1.3, with our own scripts for the force constants", "known_error": "In our test on six metals, against the lattice's part in published calculations that have the electrons' scattering, three came within 15% and three were about 2 to 4 times too high, and four carbides and nitrides that we checked for their high values were 4 to 9 times too high."}, "notes": ["The conductivity is the ordered model's. Scattering by disorder is left out, so the disordered alloy's may be several times lower, above all where it mixes unlike masses.", "The conductivity is a mean over directions, for the perfect lattice as it is at 0 K, whether or not that survives to this temperature.", "The force constants were fitted to the forces in 58 randomly displaced supercells, without the long-range forces of Born charges, which need a gap.", "The forces are those of the ferrimagnetic state that was calculated, at 0 K. Heat that the spins carry is left out, and so is their scattering of phonons. That scattering would lower the lattice's part, above all where the spins are disordered.", "In r²SCAN the crystal has no gap, or one of under 0.1 eV. Heat that electrons carry, which is most of a good metal's, is left out, and so is their scattering of phonons. In our test, InAs, InSb and black phosphorus, whose calculated gaps are under 0.1 eV, came within 13% of their measured conductivities. Cu, TiC and θ-TaN came within 15% of the lattice's part in published calculations that have that scattering, but W was 4 times as high. Al was about 2 to 3.5 times as high as published even without it. TiN, HfN, TaC and NbC, which were checked for their high values, were 4 to 9 times as high as published lattice parts.", "The strongest bonds set the cubic forces' share, which says little of a loosely held atom.", "The carriers' medians are weighted by the heat that each mode carries, and that of the free path needn't be the product of the other two. These medians follow whichever modes still carry the heat, so more scattering can raise them.", "Branches are counted from the lowest at each wavevector.", "The phonons' mesh has 294 wavevectors, and a listed mode's share of the heat is that of all its equivalent wavevectors together. The modes nearest Γ also stand for the longer waves that the mesh misses, so their shares, and those of the lowest frequencies, depend on the mesh.", "Tunnelling between branches is in the conductivity, and is left out of the shares of the heat and of the medians. Tunnelling isn't calculated again for any figure in grains, with one isotope or without four-phonon scattering.", "The grains' walls are taken to scatter every phonon.", "This cell is nearly made up of copies of a smaller one, whose branches it folds together, so tunnelling's share isn't settled. In our test, on structures that a learned potential relaxed and with its forces, practically pure MgO, Si and AlN in cells of 16 to 64 atoms got 11 to 25% less conductivity than in their own cells, and up to 22% of it counted as tunnelling, against under 1%.", "The heat capacity and the diffusivity too are the vibrations' alone.", "The supercells' electrons are smeared by 0.2 eV, which weakens any anomaly that comes from the Fermi surface.", "Wavevectors q are in the reciprocal axes of the conventional cell.", "The values leave out spin–orbit coupling.", "The remaining notes are on the crystal's structure and ground state.", "Without a U, r²SCAN can turn an insulating oxide or halide with moments into a metal.", "The magnetic orders were compared without spin–orbit coupling, which is strong on Ru, and can change which is lowest.", "r²SCAN can give a metal moments that are too large, or that the real one lacks, and can choose the wrong order."], "caution": "Some of these results are doubtful; see the notes after them.", "values": {"conductivity_W_per_m_K": 21, "conductivity_by_axis_W_per_m_K": {"a": 19, "b": 20, "c": 24}, "isotopically_pure_conductivity_W_per_m_K": 21, "conductivity_in_100_nm_grains_W_per_m_K": 12, "lattice_thermal_diffusivity_mm2_per_s": 5.8, "isochoric_heat_capacity_MJ_per_m3_K": 3.59, "heat_carriers": {"median_free_path_nm": 75, "median_speed_km_per_s": 4.0, "median_lifetime_ps": 16, "percent_of_heat_capacity_that_carries_half_the_heat": 0.84}, "frequency_below_which_heat_is_carried_cm-1": {"50%": 90, "90%": 219}, "percent_of_heat_by_frequency_cm-1": {"0 to 50": 19, "50 to 100": 39, "100 to 150": 19, "150 to 200": 10, "200 to 250": 6, "250 to 300": 2, "over 300": 4}, "percent_of_heat_by_branch": {"1": 29, "2": 23, "3": 20, "4": 4, "5": 3, "6": 2, "7 to 72": 20}, "modes_that_carry_the_most_heat": [{"branch": 2, "at": "q = (1/7, 0, 0)", "equivalent_wavevectors": 2, "frequency_cm-1": 31, "speed_km_per_s": 4.0, "lifetime_ps": 190, "percent_of_heat": 2.8}, {"branch": 3, "at": "q = (0, 0, 1/3)", "equivalent_wavevectors": 2, "frequency_cm-1": 75, "speed_km_per_s": 8.3, "lifetime_ps": 34, "percent_of_heat": 2.7}, {"branch": 1, "at": "q = (1/7, 1/7, 0)", "equivalent_wavevectors": 4, "frequency_cm-1": 43, "speed_km_per_s": 4.0, "lifetime_ps": 97, "percent_of_heat": 2.6}, {"branch": 2, "at": "q = (0, 1/7, 0)", "equivalent_wavevectors": 2, "frequency_cm-1": 30, "speed_km_per_s": 4.0, "lifetime_ps": 170, "percent_of_heat": 2.5}, {"branch": 3, "at": "q = (1/7, 1/7, 1/3)", "equivalent_wavevectors": 8, "frequency_cm-1": 102, "speed_km_per_s": 6.9, "lifetime_ps": 16, "percent_of_heat": 2.4}, {"branch": 3, "at": "q = (1/7, 1/7, 0)", "equivalent_wavevectors": 4, "frequency_cm-1": 68, "speed_km_per_s": 6.2, "lifetime_ps": 36, "percent_of_heat": 2.3}, {"branch": 2, "at": "q = (0, 0, 1/3)", "equivalent_wavevectors": 2, "frequency_cm-1": 38, "speed_km_per_s": 4.2, "lifetime_ps": 110, "percent_of_heat": 2.2}, {"branch": 3, "at": "q = (0, 1/7, 1/3)", "equivalent_wavevectors": 4, "frequency_cm-1": 92, "speed_km_per_s": 7.5, "lifetime_ps": 22, "percent_of_heat": 2.2}], "heat_capacity_weighted_anharmonic_linewidth_percent_of_frequency": 1.0, "cubic_forces_at_classical_thermal_displacements_percent_of_harmonic": 18, "four_phonon_percent_of_heat_carrying_phonons_scattering": 6, "tunnelling_percent_of_conductivity": null}, "structure": {"cell": {"a": 6.351, "b": 6.353, "c": 12.48}, "sites": [["Ru", "2a", 0, 0, 0], ["Ru", "4i", 0, 0, 0.2495], ["Ru", "4j", 0.5, 0, 0.1246], ["Ru", "4j", 0.5, 0, 0.3746], ["Ir", "2c", 0.5, 0.5, 0], ["O", "4e", 0.3042, 0, 0], ["O", "4f", 0.1944, 0.5, 0], ["O", "8l", 0, 0.1956, 0.1251], ["O", "8l", 0, 0.1943, 0.3746], ["O", "8m", 0.3055, 0, 0.2497]], "relaxed_in": "r²SCAN", "starting_structure": "an ordered model of a disordered alloy, made by putting other elements into a structure from the Materials Project or the Crystallography Open Database and relaxing it with the learned potential PET-OMat"}, "ground_state": {"method": "r²SCAN", "program": "dft", "energy_above_hull_meV_per_atom": 0, "magnetic_order": "ferrimagnetic"}, "notes_on_the_results": {"notes": ["Its phonons live so long that scattering by electrons, which is left out, may well dominate. So the conductivity may be several times too high, and fall too fast with temperature.", "The conductivity would be 6% higher without four-phonon scattering, and unchanged in the relaxation-time approximation.", "Our own correction for the longest sound waves, which phono3py's mesh samples poorly, gives 14% of the conductivity.", "A separate calculation of its harmonic spectrum, by frozen waves, found no imaginary mode at its own wavevectors."]}, "run_times": {"this_property": ["Drawing of randomly displaced supercells: 2 s on 4 vCPUs (Intel Xeon).", "r²SCAN single point, 60 runs (spin-polarised): from 57 s (72 atoms, 16 k-points) to 6.3 min (120 atoms, 32 k-points) on 16 vCPUs (AMD EPYC), summing to 3.1 h.", "r²SCAN single point, 2 runs (120 atoms, 60 k-points, spin-polarised): 7.0 to 7.8 min each on 32 vCPUs (AMD EPYC).", "phono3py and FourPhonon, phonon Boltzmann transport with three-phonon scattering and randomly sampled four-phonon processes, after a fit of force constants to given forces (24 atoms, 294 three-phonon q-points): 4.2 min on 16 vCPUs (Intel Xeon).", "Together these used 58 vCPU-hours."]}}